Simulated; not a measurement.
{"formula": "Na3Y3TeS8", "space_group": "R-3m", "property": "spin–orbit splittings at the band edges", "method": {"name": "r²SCAN with spin–orbit coupling", "program": "dft", "known_error": "In our tests on 11 semiconductors with no atom heavier than tellurium, r²SCAN's split-off energies were typically 5% under the measured ones (in Carrier and Wei, arXiv:cond-mat/0403409), while its gaps are usually too narrow, and its spin splittings have had only one test against measurement (Sakano et al., arXiv:1205.3005)."}, "notes": ["The bands, and so the gap, were made self-consistent with spin–orbit coupling, with no atom moved.", "The crystal has an inversion, which with time reversal keeps every level twofold, so no band's spins are split.", "Coordinates of k are in the reciprocal axes of the conventional cell.", "The remaining notes are on the crystal's structure and ground state.", "The gap in r²SCAN is typically 20 to 30% too narrow, by our tests."], "structure": {"cell": {"a": 7.916, "c": 19.947}, "sites": [["Na", "9d", 0.5, 0, 0.5], ["Y", "9e", 0.5, 0, 0], ["Te", "3a", 0, 0, 0], ["S", "6c", 0, 0, 0.2577], ["S", "18h", 0.1621, 0.8379, 0.0744]], "relaxed_in": "r²SCAN", "starting_structure": "a calculated one from the Alexandria database"}, "values": {"r²SCAN_gap_without_the_coupling_eV": 2.08, "r²SCAN_gap_with_the_coupling_eV": 2.01, "valence_top_at": "near k = (0.17, 0.42, 1)", "conduction_bottom_at": "zone-boundary point k = (0.5, 0, 0.5)", "valence_spin_splitting_meV": 0, "valence_spin_splitting_coefficient_α_eV_Å": 0, "conduction_spin_splitting_meV": 0, "conduction_spin_splitting_coefficient_α_eV_Å": 0}, "ground_state": {"method": "r²SCAN", "program": "dft", "energy_above_hull_meV_per_atom": 17, "magnetic_order": "none"}, "notes_on_the_results": {"notes": ["Without the coupling, neither edge is a threefold level that lies clear of the other bands, so no split-off energy is given."]}, "run_times": {"this_property": ["r²SCAN+SOC single point with band energies (15 atoms, 3×3×3 k-mesh, with a search for the band edges over many further k-points): 20 s on 16 vCPUs (Intel Xeon)."]}}